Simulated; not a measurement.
{"formula": "Zr7Ir2Te2", "space_group": "Imm2", "property": "relaxed structure and formation energy", "method": {"name": "r²SCAN", "program": "dft", "known_error": "On alloys and other crystals with few anions or none in our tests, it missed measured formation enthalpies by 0.05 eV per atom and volumes by 1.5% on average. Its competing phases and elements may have used any of our builds. Put on one zero, their energies agreed within 0.13 meV per atom in nine of ten, but about one magnetic run in fifty ended in another state."}, "notes": ["A learned potential took the relaxation's first steps, and DFT finished it. No distortion of lower symmetry was looked for, except any that an order of spins or orbitals brings, so the crystal may be unstable against one.", "The values with spin–orbit coupling rest on a further run, with no atom moved. All the others leave it out.", "The hull is built from a list of measured and predicted phases of these elements, in the same method. Most of those were relaxed by a learned potential and then loosely by DFT, which in a few left the potential's cell as it was.", "In our tests the cohesive energies of 22 transition metals missed by 0.4 eV per atom on average, and a compound carries its elements' errors in proportion.", "The states at the Fermi level are averaged over about 0.1 eV.", "A label such as Zr1 counts that element's sites, in the structure's order.", "The formation energy is relative to ω-Zr (lower in r²SCAN than its usual form), fcc Ir and trigonal Te.", "Our list of phases has no other structure of this formula, so none was compared."], "values": {"formation_energy_eV_per_atom": -0.787, "energy_above_hull_meV_per_atom": 35, "cohesive_energy_eV_per_atom": 6.12, "band_gap_eV": 0.0, "states_at_fermi_level_per_eV_per_atom": 0.88, "unenhanced_sommerfeld_coefficient_mJ_per_K2_per_mol_of_atoms": 2.08, "density_g_per_cm3": 8.69, "volume_Å3_per_atom": 22.22, "magnetic_order": "none", "formation_energy_with_spin_orbit_eV_per_atom": -0.786, "band_gap_with_spin_orbit_eV": 0.0, "states_at_fermi_level_with_spin_orbit_per_eV_per_atom": 0.89, "dimensions_of_bonding": 3, "is_polar": true, "nearest_neighbours_Å": {"Zr–Ir": 2.67, "Zr–Te": 2.93}, "neighbours": {"Zr1": "3 Te (1 at 2.97 and 2 at 3.04 Å), 10 Zr (4 at 3.45, 4 at 3.58 and 2 at 3.67 Å) and 2 Ir at 3.52 Å", "Zr2": "2 Ir at 2.67 Å (87° apart), 3 Te (1 at 2.96 and 2 at 3.03 Å) and 8 Zr at 3.30 to 3.67 Å", "Zr3": "3 Ir (2 at 2.67 and 1 at 3.03 Å), 1 Te at 2.93 Å and 10 Zr at 3.30 to 3.67 Å", "Zr4": "3 Ir (2 at 2.74 and 1 at 3.38 Å), 2 Te at 2.99 Å and 10 Zr at 3.31 to 3.67 Å", "Ir": "9 Zr at 2.67 to 3.52 Å", "Te1": "7 Zr (2 at 2.96, 1 at 2.97 and 4 at 2.99 Å)", "Te2": "8 Zr (2 at 2.93, 4 at 3.03 and 2 at 3.04 Å)"}, "shortest_distances_of_other_pairs_Å": {"Ir–Ir": 3.67}, "lowest_mixture_of_other_formulas": [{"formula": "Zr2Ir", "space_group": "Pnma", "share_of_atoms": 0.455, "formation_energy_eV_per_atom": -0.765, "structure_is_from": "Alexandria"}, {"formula": "Zr5Te4", "space_group": "I4/m", "share_of_atoms": 0.273, "formation_energy_eV_per_atom": -0.961, "structure_is_from": "the Materials Project"}, {"formula": "Zr6IrTe2", "space_group": "P-62m", "share_of_atoms": 0.273, "formation_energy_eV_per_atom": -0.782, "structure_is_by_analogy": true}], "energy_above_that_mixture_meV_per_atom": 35}, "structure": {"cell": {"a": 3.666, "b": 14.723, "c": 9.055}, "sites": [["Zr", "2a", 0, 0, 0], ["Zr", "4d", 0, 0.1323, 0.4259], ["Zr", "4d", 0, 0.3193, 0.6338], ["Zr", "4d", 0, 0.3495, 0.2645], ["Ir", "4d", 0, 0.2365, 0.9402], ["Te", "2a", 0, 0, 0.6724], ["Te", "2b", 0, 0.5, 0.7683]], "relaxed_in": "r²SCAN", "before_relaxation": {"source": "a calculated one, made by putting other elements into a structure from the Materials Project or the Crystallography Open Database and relaxing it with the learned potential PET-OMat", "space_group": "Imm2", "cell": {"a": 3.713, "b": 14.774, "c": 8.91}, "sites": [["Zr", "2a", 0, 0, 0], ["Zr", "4d", 0, 0.1315, 0.4264], ["Zr", "4d", 0, 0.3201, 0.6345], ["Zr", "4d", 0, 0.3492, 0.2605], ["Ir", "4d", 0, 0.2359, 0.9409], ["Te", "2a", 0, 0, 0.6704], ["Te", "2b", 0, 0.5, 0.7717]]}}, "notes_on_the_results": {"notes": ["Through its 1 to 3 Te, each Zr shares a face with 0 to 1 Zr, edges with 0 to 2 Zr, and corners with 7 to 16 Zr (Zr–Te–Zr 67 to 148°). That count leaves out Ir.", "No lower state came from starting with parallel or opposed spins."]}, "run_times": {"relaxation_and_ground_state": ["The learned potential PET-MAD, first guess at the structure, which DFT may not use (11 atoms): 15 s on 4 vCPUs (AMD EPYC).", "r²SCAN single point, 19 runs (11 atoms): from 13 s (144 k-points, light settings) to 44 s (144 k-points, spin-polarised, light settings) on 4 vCPUs (AMD EPYC), summing to 12 min.", "r²SCAN single point, 3 runs (11 atoms): from 16 s (432 k-points) to 18 s (144 k-points, spin-polarised, light settings) on 16 vCPUs (AMD EPYC), summing to 51 s.", "r²SCAN relaxation (11 atoms, 192 k-points, 6 steps): 21 s on 16 vCPUs (AMD EPYC).", "r²SCAN single point with band energies (11 atoms, 216 k-points, bands at 166 k-points): 24 s on 16 vCPUs (AMD EPYC).", "r²SCAN single point with density of states (11 atoms, 96 k-points, 768-point k-mesh for the density of states): 18 s on 16 vCPUs (AMD EPYC).", "r²SCAN+SOC single point with density of states (11 atoms, 96 k-points, 768-point k-mesh for the density of states): 56 s on 16 vCPUs (AMD EPYC).", "Together these used 92 vCPU-minutes."]}}